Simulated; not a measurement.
{"molecule": "GaMe2(dmae)", "what": "The cross section and rate for the ionisation of (2-dimethylaminoethoxo)dimethylgallium by electrons, with its polarisability, in the gas", "formula": "C6H16GaNO", "ligands": {"Me": "methyl", "dmae": "2-dimethylaminoethoxo"}, "about": "Each species is calculated as one molecule in vacuum, in its lowest form found. Molecules are chosen to fill series, and some have never been made.", "series": ["The ions of MMe2(dmae), in the gas", "The ions of GaMe2X, in the gas", "The ions of GaMeₙ(dmae), in the gas"], "method": {"structure": "The lowest form found of the neutral, a singlet, from starts that the learned potential OrbMol-v2 proposed. It was relaxed in ωB97X-D3(BJ), in PySCF.", "cross_section": "The binary-encounter-Bethe (BEB) model of Kim and Rudd (Phys. Rev. A 50, 3954), a formula with no fitted constant, on the binding and kinetic energies of Hartree–Fock orbitals from PySCF 2.15.1. Those are in def2-TZVP. The level with the largest share (83%) of the orbital that ωB97X-D3(BJ)'s ion lacks is moved to ωB97M-V's vertical ionisation energy, as is any that lies above that, and the others keep Hartree–Fock's energies, which are often too deep. The rates depend strongly on those levels, so they're rougher than the peak. It's the total over all the ions that a collision gives, but leaves out excitation followed by autoionisation. Orbitals of like energies are listed together. Atoms beyond Ne have that basis uncontracted, and SBKJC core potentials, after Huo and Kim (Chem. Phys. Lett. 319, 576). Ionisation from those cores is left out.", "on_G₀W₀'s_levels": "The same sum, on ωB97X-D3(BJ)'s orbitals in that basis, with their binding energies from PySCF's G₀W₀ (density-fitted, by analytic continuation), and with no level moved. Each estimates a band of the photoelectron spectrum, without spin–orbit coupling, though beyond about 20 eV a real band often breaks up into satellites. Levels that DFT puts deeper than 40 eV only keep DFT's energies, and are marked so. A level's make-up is Löwdin's, in the free atoms' orbitals.", "dipole_and_polarisability": "ωB97M-V without its VV10 term, in PySCF, with all electrons in x2c-TZVPPall and diffuse functions. The polarisability is the electronic part alone, from the dipole in small static fields."}, "checks_against_measurements": ["On 13 measured peak cross sections of main-group molecules (etchants, CO2 and halides of Si, Ga, Ge and Sn), BEB on Hartree–Fock's levels is off by a mean of 1.54 Å² (20.6%), and it misses the limits that were set beforehand (20% in values, 50% in their differences, and 85% of those with the right sign). Its mean signed error is -9.8%, and its largest is 3.71 Å². Its differences between related molecules are 38% off, and 10 of the 11 that are clearly not zero have the right sign. On those 13, BEB on G₀W₀'s levels is off by 22.7%, and misses the limits too. On 7 more (alcohols, oxides of nitrogen and C2H2), which are too few to judge, the two are off by 12.5% and 20.6%, or 16.1% and 19.5% with a rough value for SiMe4.", "The rates, and the cross sections away from the peak, aren't checked.", "On 240 measured photoelectron bands up to 20 eV, of 50 small closed-shell molecules with no metal (matched in order), G₀W₀ is off by a mean of 0.24 eV (1.6%) and at most 1.0 eV, which passes the limit of 3% that was set beforehand. On 58 measured first bands of closed shells, many with heavy atoms, G₀W₀ is off by a mean of 0.15 eV (1.3%) and at most 0.5 eV, which passes the limit of 3% that was set beforehand. Radicals' aren't checked.", "On 16 measured polarisabilities (of hydrides, halides, three metallocenes and OsO4), ωB97M-V is off by a mean of 0.31 Å³ (3.6%), which passes the limit of 6% that was set beforehand, as do its trends. It had no case like this one, so this counts as unchecked."], "vertical_ionisation_energy_eV": {"ωB97M-V": 8.39, "PBE0-D3(BJ)": 8.03, "r²SCAN-D4": 7.81, "B2GP-PLYP-D3(BJ)": 8.52}, "Hartree–Fock_orbitals_[binding_eV,kinetic_eV,electrons]": [[9.6, 43.8, 2, "moved to the ionisation energy"], [10.9, 47.5, 4], [11.5, 50.0, 2], [13.1, 39.6, 2], [14.0, 27.1, 6], [14.3, 30.0, 2], [14.3, 35.3, 4], [14.9, 30.7, 2], [15.6, 39.8, 2], [15.8, 29.4, 2], [16.0, 33.7, 2], [16.7, 33.0, 2], [17.8, 33.9, 2], [18.5, 30.0, 2], [19.1, 29.7, 2], [21.8, 41.6, 2], [24.1, 39.9, 4], [24.6, 35.5, 2], [26.8, 37.3, 2], [27.4, 45.0, 2], [30.5, 344.0, 10], [34.4, 65.4, 2], [35.3, 60.8, 2], [121.6, 166.7, 6], [177.6, 88.5, 2], [305.9, 436.0, 12], [424.9, 601.9, 2], [557.4, 794.4, 2]], "BEB_cross_section_Å²": {"10 eV": 0.268, "12 eV": 0.803, "15 eV": 2.36, "20 eV": 6.89, "30 eV": 14.0, "50 eV": 20.5, "70 eV": 22.2, "100 eV": 22.0, "200 eV": 17.9, "500 eV": 10.8, "1000 eV": 6.68}, "its_peak": {"eV": 80, "Å²": 22.3}, "BEB_rate_coefficient_for_Maxwellian_electrons_m³_per_s": {"kT = 2 eV": {"value": 4.9e-16, "with_the_methods'_highest_and_lowest_ionisation_energies": [4.7e-16, 6.2e-16]}, "kT = 3 eV": {"value": 3.8e-15, "with_the_methods'_highest_and_lowest_ionisation_energies": [3.7e-15, 4.3e-15]}, "kT = 5 eV": {"value": 2.5e-14, "with_the_methods'_highest_and_lowest_ionisation_energies": [2.5e-14, 2.7e-14]}, "kT = 10 eV": {"value": 1.4e-13, "with_the_methods'_highest_and_lowest_ionisation_energies": [1.4e-13, 1.4e-13]}}, "on_G₀W₀'s_levels": {"G₀W₀_levels_[binding_eV,kinetic_eV,electrons,make-up]": [[8.7, 55.3, 2, "49% O 2p, 34% C 2p"], [9.6, 58.6, 2, "63% O 2p, 21% C 2p"], [9.9, 40.1, 2, "46% C 2p, 24% O 2p"], [10.3, 48.7, 2, "42% N 2p, 24% C 2p"], [12.1, 44.6, 2, "42% C 2p, 20% O 2p"], [13.2, 30.4, 6, "56% C 2p, 36% H 1s"], [13.3, 27.3, 2, "57% C 2p, 37% H 1s"], [13.4, 33.3, 4, "52% C 2p, 28% H 1s"], [14.1, 31.2, 2, "56% C 2p, 37% H 1s"], [14.4, 37.7, 2, "42% C 2p, 24% O 2p"], [14.8, 32.0, 4, "57% C 2p, 29% H 1s"], [15.4, 33.7, 2, "54% C 2p, 24% H 1s"], [16.5, 35.7, 2, "47% C 2p, 20% H 1s"], [17.2, 30.8, 4, "48% C 2p, 22% N 2p"], [19.5, 45.9, 2, "28% H 1s, 25% C 2p"], [21.3, 51.0, 4, "40% C 2s, 34% H 1s"], [21.6, 43.1, 2, "44% C 2s, 34% H 1s"], [23.9, 102.2, 2, "37% C 2s, 24% H 1s"], [24.0, 199.0, 2, "49% Ga 3d, 21% C 2s"], [24.6, 188.7, 2, "48% Ga 3d, 24% C 2s"], [24.6, 323.0, 8, "90% Ga 3d"], [29.1, 68.5, 2, "46% O 2s"], [30.0, 50.3, 2, "32% N 2s, 25% C 2s"], [103.8, 165.6, 6, "100% Ga 3p", "DFT's"], [154.6, 87.9, 2, "99% Ga 3s", "DFT's"], [279.9, 435.5, 12, "99% C 1s", "DFT's"], [393.8, 601.4, 2, "100% N 1s", "DFT's"], [521.1, 793.9, 2, "100% O 1s", "DFT's"]], "BEB_cross_section_Å²": {"10 eV": 0.218, "12 eV": 1.08, "15 eV": 3.32, "20 eV": 8.68, "30 eV": 16.6, "50 eV": 23.3, "70 eV": 24.9, "100 eV": 24.5, "200 eV": 19.9, "500 eV": 12.0, "1000 eV": 7.43}, "its_peak": {"eV": 77, "Å²": 25.0}, "BEB_rate_coefficient_for_Maxwellian_electrons_m³_per_s": {"kT = 2 eV": 6.2e-16, "kT = 3 eV": 4.9e-15, "kT = 5 eV": 3.2e-14, "kT = 10 eV": 1.7e-13}, "agreement": "Its first level, at 8.65 eV, is 3% above ωB97M-V's vertical ionisation energy. Its peak is 12% above that on Hartree–Fock's levels, and its rate at kT = 3 eV is 28% above theirs."}, "in_ωB97M-V": {"dipole_moment_D": 4.8, "mean_polarisability_Å³": 16.9}, "atoms_in_ωB97X-D3(BJ)_Å": "Ga 0.000 0.000 0.000; C 0.232 0.349 1.931; H -0.554 -0.123 2.540; H 1.211 -0.005 2.295; H 0.192 1.434 2.126; C 1.208 0.762 -1.369; H 1.044 1.849 -1.445; H 1.020 0.339 -2.370; H 2.272 0.610 -1.124; O -1.765 -0.167 -0.576; C -2.136 -1.452 -0.952; C -0.906 -2.298 -1.305; N 0.132 -2.119 -0.264; C 1.450 -2.569 -0.726; C -0.235 -2.800 0.987; H -2.718 -1.962 -0.154; H -2.795 -1.435 -1.843; H -1.152 -3.369 -1.428; H -0.476 -1.929 -2.249; H 1.451 -3.655 -0.931; H 2.202 -2.352 0.045; H 1.723 -2.028 -1.641; H 0.532 -2.601 1.748; H -1.192 -2.413 1.356; H -0.318 -3.890 0.829", "run_times": ["ωB97X-D3(BJ) relaxations of a neutral species, with its vibrations, and its single points in four functionals and with spin–orbit coupling, and its ions at that structure, its Hartree–Fock orbitals and its dipole in small fields, in PySCF (25 atoms): 1,552 s on 8 vCPUs (AMD EPYC).", "ωB97X-D3(BJ) single points of a neutral and its cation, with the neutral's Hartree–Fock orbitals and G0W0 levels, in PySCF (25 atoms): 299 s on 8 vCPUs (AMD EPYC)."]}